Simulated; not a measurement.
{"formula": "Ti3Cu4Ge2", "space_group": "P-62m", "property": "relaxed structure and formation energy", "method": {"name": "r²SCAN", "program": "dft", "known_error": "On alloys and other crystals with few anions or none in our tests, it missed measured formation enthalpies by 0.05 eV per atom and volumes by 1.5% on average. Its competing phases and elements may have used any of our builds. Put on one zero, their energies agreed within 0.13 meV per atom in nine of ten, but about one magnetic run in fifty ended in another state."}, "notes": ["A learned potential took the relaxation's first steps, and DFT finished it. No distortion of lower symmetry was looked for, except any that an order of spins or orbitals brings, so the crystal may be unstable against one.", "The hull is built from a list of measured and predicted phases of these elements, in the same method. Most of those were relaxed by a learned potential and then loosely by DFT, which in a few left the potential's cell as it was.", "In our tests the cohesive energies of 22 transition metals missed by 0.4 eV per atom on average, and a compound carries its elements' errors in proportion.", "The states at the Fermi level are averaged over about 0.1 eV.", "A label such as Cu1 counts that element's sites, in the structure's order.", "The formation energy is relative to ω-Ti (lower in r²SCAN than its usual form), fcc Cu and diamond Ge.", "Our list of phases has no other structure of this formula, so none was compared."], "structure": {"cell": {"a": 6.16, "c": 3.83}, "sites": [["Ti", "3f", 0.4138, 0, 0], ["Cu", "1a", 0, 0, 0], ["Cu", "3g", 0.7586, 0, 0.5], ["Ge", "2d", "1/3", "2/3", 0.5]], "relaxed_in": "r²SCAN", "before_relaxation": {"source": "a calculated one from the Alexandria database", "space_group": "P-62m", "cell": {"a": 6.227, "c": 3.846}, "sites": [["Ti", "3f", 0.4149, 0, 0], ["Cu", "1a", 0, 0, 0], ["Cu", "3g", 0.7578, 0, 0.5], ["Ge", "2d", "1/3", "2/3", 0.5]]}}, "values": {"formation_energy_eV_per_atom": -0.38, "energy_above_hull_meV_per_atom": 34, "cohesive_energy_eV_per_atom": 4.53, "band_gap_eV": 0.0, "states_at_fermi_level_per_eV_per_atom": 0.47, "unenhanced_sommerfeld_coefficient_mJ_per_K2_per_mol_of_atoms": 1.12, "density_g_per_cm3": 7.16, "volume_Å3_per_atom": 13.99, "magnetic_order": "none", "dimensions_of_bonding": 3, "is_polar": false, "nearest_neighbours_Å": {"Cu–Ge": 2.39, "Cu–Cu": 2.42, "Ti–Cu": 2.55}, "neighbours": {"Ti": "7 Cu (1 at 2.55, 2 at 2.86 and 4 at 2.93 Å), 4 Ge at 2.67 Å and 4 Ti at 3.21 Å", "Cu1": "6 Cu at 2.42 Å and 3 Ti at 2.55 Å", "Cu2": "2 Ge at 2.39 Å, 4 Cu (2 at 2.42 and 2 at 2.58 Å) and 6 Ti (2 at 2.86 and 4 at 2.93 Å)", "Ge": "3 Cu at 2.39 Å and 6 Ti at 2.67 Å"}, "shortest_distances_of_other_pairs_Å": {"Ge–Ge": 3.56}, "lowest_mixture_of_other_formulas": [{"formula": "Cu", "share_of_atoms": 0.444}, {"formula": "Ti5Ge3", "space_group": "P6_3/mcm", "share_of_atoms": 0.356, "formation_energy_eV_per_atom": -0.75, "structure_is_from": "the Materials Project"}, {"formula": "Ti5Ge4", "space_group": "Pnma", "share_of_atoms": 0.2, "formation_energy_eV_per_atom": -0.737, "structure_is_from": "the Materials Project"}], "energy_above_that_mixture_meV_per_atom": 34}, "notes_on_the_results": {"notes": ["The relaxed crystal is itself among the listed phases, one built by analogy with a form of Hf₃Cu₄Ge₂.", "No lower state came from starting with parallel or opposed spins."]}, "run_times": {"relaxation_and_ground_state": ["The learned potential PET-MAD, first guess at the structure, which DFT may not use (9 atoms): 11 s on 4 vCPUs (Intel Xeon).", "r²SCAN single point, 9 runs: from 13 s (9 atoms, 96 k-points, spin-polarised) to 75 s (18 atoms, 180 k-points, spin-polarised, light settings) on 4 vCPUs (Intel Xeon), summing to 4.7 min.", "r²SCAN single point, 3 runs (18 atoms, spin-polarised, light settings): from 34 s (180 k-points) to 73 s (162 k-points) on 16 vCPUs (Intel Xeon), summing to 2.4 min.", "r²SCAN relaxation (9 atoms, 360 k-points, 5 steps): 35 s on 4 vCPUs (Intel Xeon).", "r²SCAN single point with band energies (9 atoms, 490 k-points, bands at 168 k-points): 9 s on 16 vCPUs (AMD EPYC).", "Together these used 62 vCPU-minutes."]}}